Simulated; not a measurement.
{"material": "amorphous Zr₅₁Si₃₆Y₁₃ oxynitride with 46% N", "family": "amorphous high-κ oxides", "design": {"base": "Zr", "second": "Y", "second_percent": 13, "third": "Si", "third_percent": 36, "fourth": null, "fourth_percent": 0, "nitrogen": 46}, "nominal_atomic_percent": {"N": 28.12, "O": 33.01, "Si": 13.99, "Y": 5.05, "Zr": 19.82}, "method": "One cell of this glass, which learned potentials quenched from the melt and DFT then relaxed. One cell's values scatter about the glass's. Springs kept the hot anions from pairing. So fast a quench leaves more disorder than a real glass has, and the composition may really crystallise or unmix. VASP then calculated the cells in r²SCAN+rVV10 at one k-point, without spin. A cell counts as relaxed if no force is over 0.15 eV/Å. A learned potential proposes how the ions follow a strain or a field, and directions in which it slides are pinned. That can leave one cell's modulus a fifth too high. The moduli are Voigt's averages, an upper bound. Neighbours are counted within 1.32 times the cation's usual distance to its three nearest anions, and their means are over the cations. The mean bond length averages each kind of bond's median. The formation energy is from the elements' crystals and molecules, whose runs had their own cutoff and k-meshes, with no correction. The electrons' responses are plain r²SCAN's. The spectrum is of independent electrons on a finer mesh, with the empty bands raised by HSE06's shift. Tauc's line is fitted where α is 30,000 to 200,000 per cm, and no gap is given where it ends well below the cells' lowest transitions. The index is at 633 nm, from ε∞ in a finite field, with that spectrum's dispersion.", "check_against_measurements": {"summary": "Against measurements on dense films and bulk glasses of oxides and oxynitrides, this method's mean error, and its root-mean-square error in a change, were: density 1% low and 5% (45 cases); Young's modulus 18% low and 21% (29 cases); index 1% high and 3% (34 cases); dielectric constant κ 3% low and 37% (76 cases); Tauc gap 13% low and 23% (31 cases, and 1 with no value). Over amorphous materials of all sorts, they were 1% high and 2% for 50 bond lengths, and 1% high and 13% for 53 coordination numbers. No formation energy or thermal conductivity was compared.", "properties": {"density": {"bar": "met", "least_change_taken_as_resolved": "12%"}, "Young's modulus": {"bar": "missed, with an error in a change of 21% (23% among films), against a bar of 11% and 64% for predicting no change", "least_change_taken_as_resolved": "26%"}, "refractive index": {"bar": "missed, with an error in a change of 4.1% among films, against a bar of 3.5% and 19% for predicting no change", "least_change_taken_as_resolved": "7%"}, "dielectric constant κ": {"bar": "missed, with an error in a change of 37% (45% among films), against a bar of 15% and 90% for predicting no change", "least_change_taken_as_resolved": "57%"}, "Tauc gap": {"bar": "missed, with an error in a change of 23%, against a bar of 9% and 39% for predicting no change", "least_change_taken_as_resolved": "26%"}, "mean bond length": {"bar": "missed, with an error in a change of 2.7% among films, against a bar of 2% and 22% for predicting no change", "least_change_taken_as_resolved": "4%"}, "mean coordination number": {"bar": "missed, with an error in a change of 13% (15% among films), against a bar of 10% and 69% for predicting no change", "least_change_taken_as_resolved": "17%"}}}, "known_limit": "In the comparison with measurements, five of nine films with much La or Zr had a calculated κ of 1.6 to 1.8 times the measured one, though two of LaLuO₃ had a third too little. So a rise in κ that comes from adding either may not be real.", "atoms_in_the_cell": {"N": 28, "O": 33, "Si": 14, "Y": 6, "Zr": 19}, "density_g_per_cm3": 4.756, "mean_coordination": 5.436, "mean_bond_length_angstrom": 2.087, "formation_energy_ev_per_atom": -2.498, "static_dielectric_constant": 23.637, "refractive_index": 2.278, "tauc_gap_ev": 3.441, "electronic_dielectric_constant": 4.926, "hse06_gap_between_levels_at_gamma_ev": 3.152, "failures": ["It gave no elastic constants. They came out unstable, which this method's noise can cause."], "structure_from_the_learned_potential": {"cubic_cell_side_angstrom": 10.774, "positions_angstrom": {"N": [[0.049, 6.229, 0.343], [4.406, 6.739, 5.837], [8.128, 9.014, 9.231], [9.705, 7.193, 4.549], [1.778, 0.776, 5.669], [10.682, 9.147, 9.897], [5.46, 5.622, 3.406], [9.796, 3.266, 9.719], [5.216, 9.218, 7.459], [9.987, 9.917, 7.251], [3.748, 1.956, 7.517], [1.365, 7.138, 2.67], [6.196, 6.022, 8.514], [10.205, 7.293, 7.578], [1.717, 6.503, 5.246], [1.13, 1.572, 8.51], [6.289, 2.175, 2.115], [7.409, 10.437, 2.073], [6.395, 0.701, 10.283], [0.717, 3.698, 2.161], [2.618, 4.624, 6.927], [4.443, 7.805, 2.094], [2.674, 10.254, 7.933], [2.437, 9.181, 0.498], [10.322, 4.023, 4.603], [6.688, 0.32, 4.883], [7.052, 3.13, 4.86], [3.518, 9.082, 5.074]], "O": [[3.42, 2.235, 1.787], [9.636, 2.051, 2.645], [1.283, 1.049, 0.516], [6.598, 6.357, 0.993], [2.899, 4.991, 3.125], [6.766, 7.978, 3.345], [4.148, 4.252, 9.068], [4.291, 0.632, 4.351], [5.302, 3.855, 6.762], [9.127, 1.62, 7.832], [9.279, 1.521, 5.284], [8.968, 10.022, 4.548], [6.9, 3.978, 10.154], [4.054, 3.134, 4.547], [4.962, 7.973, 10.169], [2.838, 7.576, 7.488], [8.923, 4.528, 2.131], [8.418, 5.537, 6.175], [3.594, 0.627, 10.19], [4.25, 4.429, 0.868], [3.063, 6.572, 0.075], [4.933, 10.597, 1.76], [1.474, 4.002, 10.422], [10.65, 3.686, 7.299], [7.754, 3.722, 7.837], [10.231, 9.714, 2.088], [0.728, 8.98, 4.586], [7.736, 7.949, 6.494], [9.142, 1.045, 10.729], [8.679, 5.766, 9.423], [6.538, 1.143, 7.589], [2.107, 10.66, 3.262], [8.899, 7.854, 1.276]], "Si": [[3.721, 8.05, 0.508], [10.479, 2.447, 8.362], [9.701, 8.77, 8.489], [10.05, 3.707, 3.018], [4.111, 8.356, 6.514], [3.904, 3.717, 7.546], [5.89, 6.881, 2.383], [7.391, 4.9, 8.868], [9.113, 7.026, 6.21], [2.848, 6.218, 6.491], [2.251, 1.043, 7.303], [0.639, 7.362, 4.208], [6.261, 0.712, 1.213], [2.898, 10.659, 4.718]], "Y": [[1.143, 8.906, 6.674], [1.813, 3.967, 4.791], [3.226, 2.799, 10.401], [0.102, 5.304, 8.971], [6.255, 5.382, 5.557], [0.021, 0.298, 4.017]], "Zr": [[2.989, 0.322, 1.539], [5.68, 9.919, 3.621], [8.395, 0.071, 6.472], [5.459, 1.999, 5.672], [7.747, 2.128, 9.388], [8.763, 8.586, 3.271], [0.489, 8.194, 0.997], [7.724, 1.593, 3.535], [3.485, 6.841, 3.783], [1.744, 5.276, 1.347], [8.954, 3.466, 6.004], [5.004, 5.749, 10.274], [4.88, 0.237, 8.59], [8.629, 9.944, 0.302], [8.797, 5.907, 0.7], [4.79, 3.614, 2.724], [6.625, 8.008, 8.292], [10.684, 2.497, 0.608], [1.567, 10.461, 9.647]]}}, "structure_relaxed_by_dft": {"cubic_cell_side_angstrom": 10.772, "positions_angstrom": {"N": [[0.074, 6.215, 0.304], [4.37, 6.752, 5.866], [8.133, 9.017, 9.269], [9.679, 7.148, 4.601], [1.774, 0.806, 5.633], [10.669, 9.169, 9.902], [5.452, 5.671, 3.445], [9.814, 3.261, 9.71], [5.192, 9.234, 7.471], [9.951, 9.882, 7.21], [3.741, 1.962, 7.499], [1.3, 7.102, 2.669], [6.212, 6.029, 8.487], [10.205, 7.294, 7.599], [1.705, 6.485, 5.243], [1.115, 1.55, 8.485], [6.272, 2.174, 2.132], [7.371, 10.458, 2.033], [6.294, 0.824, 10.24], [0.744, 3.675, 2.208], [2.594, 4.616, 6.944], [4.5, 7.894, 2.141], [2.652, 10.254, 7.879], [2.448, 9.126, 0.484], [10.288, 4.042, 4.602], [6.695, 0.324, 4.851], [7.036, 3.155, 4.818], [3.427, 9.057, 5.113]], "O": [[3.401, 2.233, 1.81], [9.652, 2.048, 2.642], [1.246, 1.008, 0.514], [6.624, 6.374, 1.029], [2.931, 5.024, 3.106], [6.824, 7.996, 3.38], [4.165, 4.243, 9.061], [4.302, 0.585, 4.349], [5.287, 3.869, 6.734], [9.108, 1.581, 7.86], [9.253, 1.528, 5.294], [8.948, 10.052, 4.501], [6.967, 4.064, 10.171], [4.018, 3.117, 4.542], [5.01, 7.965, 10.179], [2.783, 7.561, 7.523], [8.944, 4.509, 2.081], [8.41, 5.526, 6.248], [3.547, 0.601, 10.176], [4.407, 4.346, 0.852], [3.171, 6.516, 0.185], [4.903, 10.631, 1.708], [1.511, 3.962, 10.468], [10.631, 3.656, 7.275], [7.731, 3.693, 7.836], [10.214, 9.719, 2.055], [0.658, 8.956, 4.538], [7.706, 7.937, 6.544], [9.08, 1.072, 10.77], [8.728, 5.781, 9.359], [6.524, 1.121, 7.526], [2.094, 10.622, 3.257], [8.936, 7.812, 1.295]], "Si": [[3.774, 8.044, 0.54], [10.466, 2.424, 8.352], [9.69, 8.777, 8.498], [10.047, 3.712, 3.015], [4.064, 8.372, 6.551], [3.897, 3.716, 7.534], [5.921, 6.914, 2.418], [7.429, 4.93, 8.82], [9.097, 7.024, 6.26], [2.822, 6.21, 6.511], [2.238, 1.056, 7.275], [0.606, 7.316, 4.219], [6.231, 0.754, 1.174], [2.891, 10.645, 4.71]], "Y": [[1.109, 8.899, 6.634], [1.798, 3.959, 4.739], [3.294, 2.791, 10.421], [0.152, 5.298, 8.928], [6.251, 5.428, 5.591], [0.017, 0.323, 4.007]], "Zr": [[2.961, 0.328, 1.54], [5.728, 9.92, 3.531], [8.357, 0.075, 6.459], [5.453, 1.998, 5.64], [7.749, 2.155, 9.398], [8.838, 8.541, 3.299], [0.51, 8.185, 0.973], [7.735, 1.59, 3.521], [3.485, 6.878, 3.799], [1.725, 5.263, 1.366], [8.939, 3.474, 5.994], [5.07, 5.703, 10.28], [4.87, 0.268, 8.563], [8.687, 9.931, 0.341], [8.787, 5.892, 0.648], [4.828, 3.63, 2.746], [6.586, 8.042, 8.364], [10.69, 2.483, 0.614], [1.603, 10.439, 9.623]]}}, "run_times": ["melt and quench on the learned potential PET-MAD-S 1.6 (with VASP's single points, to correct its pressure), 6 runs (100 to 103 atoms): 10,015 to 12,469 s each on 4 vCPUs (AMD EPYC).", "r²SCAN+rVV10 relaxation in VASP, 6 runs (100 to 103 atoms): 318 to 979 s each on 16 vCPUs (AMD EPYC).", "r²SCAN response to a field in VASP, 4 runs (100 to 103 atoms): 1,916 to 4,516 s each on 16 vCPUs (AMD EPYC).", "r²SCAN+rVV10 force constants in VASP, 4 runs (100 to 103 atoms): 587 to 857 s each on 16 vCPUs (AMD EPYC).", "r²SCAN+rVV10 elastic constants in VASP, 5 runs (103 atoms): 630 to 1,064 s each on 16 vCPUs (AMD EPYC, Intel Xeon).", "HSE06 levels in VASP, 4 runs (100 to 103 atoms): 172 to 266 s each on 16 vCPUs (AMD EPYC, Intel Xeon).", "r²SCAN optical spectrum in VASP, 4 runs (100 to 103 atoms): 597 to 811 s each on 16 vCPUs (AMD EPYC, Intel Xeon).", "r²SCAN+rVV10 elastic constants in VASP, with no result: 1,061 s on 16 vCPUs (AMD EPYC)."]}